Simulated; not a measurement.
{"formula": "Sc2ZrPd5", "space_group": "Pbam", "property": "optical response and colour of a metal", "method": {"name": "r²SCAN", "program": "dft", "known_error": "In our tests on 21 metals, its reflectance near 633 nm missed the measured one by 4 percentage points in the median, but by 19 to 28 in copper, TiN and AuAl₂, and in an earlier test by 38 in VN."}, "notes": ["The spectrum is that of independent particles, without local fields or spin–orbit coupling. The free electrons' damping isn't calculated, but taken as 0.1 eV. The transitions between bands are smeared by 0.1 eV, and their lifetimes, which would smooth peaks and dips, are left out.", "A reflectance is a flat surface's at normal incidence, and the colour is that of its mirror reflection in daylight. They and ε are means over polarisations. The film is free-standing and has that mean ε, and the sunlight is AM1.5G. The sphere is far smaller than the wavelength, and a value for a range is a mean over photon energy.", "The lowest plasmon is taken as the first energy at which ε₁ rises through zero with an ε₂ under 2, or under 5 if that zero is sharp. The strongest peak of energy loss can lie far higher. Over 8 eV ε₁ often grazes zero, so the plasmon can be many eV wide, and another zero could have counted. Its energy hasn't been tested against measurement."], "structure": {"cell": {"a": 5.622, "b": 10.374, "c": 4.706}, "sites": [["Sc", "4g", 0.142, 0.3527, 0], ["Zr", "2b", 0, 0, 0.5], ["Pd", "2d", 0, 0.5, 0.5], ["Pd", "4g", 0.1708, 0.0971, 0], ["Pd", "4h", 0.1854, 0.7498, 0.5]], "relaxed_in": "r²SCAN", "starting_structure": "a calculated one from the Alexandria database"}, "values": {"unscreened_plasma_energy_of_free_electrons_eV": 3.57, "least_unscreened_plasma_energy_over_polarisations_eV": 3.34, "polarisation_of_plasmon_and_onset": "along a", "lowest_plasmon_eV": 10.18, "interband_onset_eV": null, "reflectance_percent": {"450 nm": 44, "550 nm": 47, "633 nm": 51, "650 nm": 51}, "permittivity_at_633_nm": {"ε1": -0.16, "ε2": 16}, "interband_ε2": {"0.5 eV": 82, "0.75 eV": 45, "1 eV": 31, "1.25 eV": 25, "1.5 eV": 21, "2 eV": 16, "3 eV": 13, "5 eV": 12}, "plasmonic_quality_−ε1/ε2_at_633_nm": 0.01, "colour_CIELAB": {"L*": 75, "a*": 0, "b*": 3, "C*": 3}, "sunlight_absorbed_by_an_opaque_piece_percent": 44, "daylight_through_a_10_nm_film_percent": 29, "width_of_hyperbolic_range_eV": 0.0, "absorption_of_a_small_sphere_in_water_um2_per_um3": {"400 to 700 nm": 16, "700 to 1350 nm": 6.2}, "mean_interband_ε2_from_800_to_2500_nm": 37}, "ground_state": {"method": "r²SCAN", "program": "dft", "energy_above_hull_meV_per_atom": 48, "magnetic_order": "none"}, "notes_on_the_results": {"notes": ["The free electrons' plasma energy is 3.57 eV (4.0 along a, 3.3 along b and 3.4 along c). The plasmon is given for light polarised along a, where the crystal conducts best. That polarisation's ε₁ first rises through zero at 1.44 eV, but with an ε₂ of 20 that is too damped to count as a plasmon. The lowest zero that is sharp, or has little loss, is the plasmon at 10.18 eV.", "For light polarised along a, the ε₂ of the transitions between bands is already over 1 at 0.3 eV, the lowest energy that is looked at, so no onset is given. A clear window, in which it stays under 1 just above the plasmon, is looked for only where the plasmon lies under 5 eV.", "At 633 nm, by axis, ε is 0.85 + 19i along a, −0.47 + 17i along b and −0.87 + 13i along c. Depending on the polarisation, it reflects 53% along a, 52% along b and 47% along c, a contrast of 5 points by the unrounded values.", "The absorption of a small sphere of it in water has no strong, clear peak between 0.5 and 5 eV, but rises to 44 μm² per μm³ by 5 eV. The sphere's plasmon needs ε₁ near −3.5 and a small ε₂.", "From 1.44 eV to 2.14 eV, ε₁ is negative for one polarisation and positive for another, and that is the widest of several such stretches. But to count as hyperbolic it has to be larger in size than ε₂ in both, and no such range is 0.05 eV wide. Within that stretch it comes nearest at 1.80 eV, where ε is 2.2 + 19i along a, −0.94 + 17i along b and −3.9 + 15i along c."]}, "run_times": {"this_property": ["r²SCAN single point with independent-particle optics (16 atoms, 216 k-points, 288 bands, k·p interpolation between the k-points): 8.5 min on 4 vCPUs (Intel Xeon)."]}}